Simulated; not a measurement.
{"fragment": "CH3CH2CH2CH3", "formula": "C4H10", "face": "NiSi(111)", "about": "Part of a network of reactions for the thermal atomic layer deposition of NiSi on itself. The slab was cut from the crystal at rev-vdW-DF2's lattice (a = 5.156, b = 3.364, c = 5.600 Å), and is 8.2 Å thick, with its lowest 57% of atoms held and Ni and Si outermost. In rev-vdW-DF2 it had the lowest surface energy, by only 1 to 3%, of 39 endings of 9 low-index faces that aren't polar, each in its smallest cell, at chemical potentials midway between those of the film's equilibria with its two neighbouring solids. In rev-vdW-DF2's tests of this slab with Cl, CO and an adatom, a finer k-mesh than the energies' moved an energy of adsorption by up to 0.01 eV (0.8%), a wider cell (where the site was the same) by 0.009 eV (0.7%), and more held layers by 0.03 eV (2.3%), where the percentages are of those energies' mean size.", "method": "Plane-wave PAW DFT. rev-vdW-DF2 made the structures and vibrations, from starts that learned potentials proposed, and r²SCAN+rVV10, optB88-vdW and RPBE are single points on those structures. optB88-vdW is close kin to rev-vdW-DF2, so their agreement shows little, and RPBE has no dispersion, so it binds large fragments too weakly. A star marks what is adsorbed. Each fragment is alone in its cell on a clean face, where a film that grows is crowded and rough. Energies are electronic, with no zero-point energy unless they say so. The slab is Ni42Si48, with its lowest 51 atoms held, in a cell of 1.16 nm² by 25 Å, with a dipole correction. Its k-mesh is 2×2 shifted for structures and 3×3 shifted for energies, which are extrapolated from a Gaussian smearing of 0.2 eV. Each energy had a search for lower electronic states. rev-vdW-DF2's also tested for a magnet, and the other methods have spin only where it found one. Free molecules and solids were relaxed in rev-vdW-DF2 too, in cells and meshes of their own, and each method has one cutoff for them and the slab. Atoms count as bonded within 1.22 times the sum of their covalent radii plus 0.1 Å, and hollows of different stacking aren't told apart. Wavenumbers are with the slab held still, so by the reduced mass the stretch of a bond to one of its atoms is too low, by up to about half where that atom is much the lighter.", "search": "The learned potential PET-MAD relaxed 112 starts, which were made by docking it at random sites. It then tried 64 changes to the lowest. Another learned potential relaxed 144 more starts. DFT relaxed 5 of the proposed structures.", "known_errors": ["Against 9 binding energies of H, O and small molecules on Ru, Rh and Ir, derived from measurements, the mean absolute error was 0.33 eV (29% of the mean size) in rev-vdW-DF2, 0.49 (43%) in r²SCAN+rVV10, 0.33 (29%) in optB88-vdW and 0.29 (25%) in RPBE. In rev-vdW-DF2, all of them were too strong. RPBE's error is mostly that of NH₃ and two alkanes, which it binds too weakly or not at all. In rev-vdW-DF2, 7 differences between them of over 0.2 eV (0.61 on average) were 25% off, and 100% had the right sign. So rev-vdW-DF2 missed our pass mark (0.2 eV and 25%, with differences under 50% off and 85% right in sign). Trends between faces are barely tested. No measured case had a halogen, a precursor or a large ligand, or was on Mo or a compound.", "A random 75 early fragments were searched again, about three times as hard and from another seed. In rev-vdW-DF2 that found a state over 0.1 eV lower (3% of a mean formation energy) in 6 of them, by at most 0.8 eV. The larger ones among them had had about 50 to 65 starts on PET-MAD, where later ones have 112."], "adsorption_energy_eV": {"reaction": "CH3CH2CH2CH3(g) → CH3CH2CH2CH3*", "rev-vdW-DF2": -0.42, "r²SCAN+rVV10": -0.44, "optB88-vdW": -0.52, "RPBE": 0.22, "range": "0.74 eV, 185% of their mean size (0.10 eV without RPBE)", "signs": "differ, but only by RPBE's"}, "formation_energy_eV": {"reaction": "4 CH4(g) → CH3CH2CH2CH3* + 3 H2(g)", "rev-vdW-DF2": 1.53, "r²SCAN+rVV10": 1.78, "optB88-vdW": 1.44, "RPBE": 2.6, "range": "1.16 eV, 63% of their mean size (0.34 eV without RPBE)", "signs": "agree"}, "desorption": {"about": "Whole, by detailed balance with an ideal gas, assuming that every collision sticks with no barrier, on 15 sites a nm². It may react sooner. The adsorbate's atoms vibrate harmonically on a rigid slab, with imaginary modes and those under 50 cm⁻¹ raised to that, which understates the entropy of what is loosely bound.", "°C": [200, 300, 400], "rev-vdW-DF2_zero_point_change_on_adsorbing_eV": -0.0, "free_energy_of_adsorption_at_10_Pa_eV": {"rev-vdW-DF2": [0.69, 0.91, 1.13], "r²SCAN+rVV10": [0.68, 0.9, 1.11], "optB88-vdW": [0.59, 0.81, 1.03]}, "log10_rate_constant_per_s": {"rev-vdW-DF2": [11.4, 12.0, 12.4], "r²SCAN+rVV10": [11.2, 11.9, 12.3], "optB88-vdW": [10.3, 11.1, 11.7], "range": [1.1, 0.9, 0.7]}, "unbound_at_this_structure_or_too_weakly_bound_for_a_rate_in": ["RPBE"]}, "in_rev-vdW-DF2": {"bonded": "no bond to the slab", "bonds_to_the_slab_Å": "none, and the nearest contact is 2.82 Å", "own_bonds_Å": {"C1–C5": 1.53, "C5–C8": 1.53, "C8–C11": 1.53}, "bader_charge_e": -0.05, "bader_charges_e": {"C1": 0.02, "C5": 0.06, "C8": 0.05, "C11": 0.02}, "work_function_eV": {"clean": 4.92, "with_it": 4.75}, "largest_move_of_a_slab_atom_Å": 0.02, "wavenumbers_cm-1": "9 24 28 58 62 102 150 223 256 263 417 701 779 823 927 949 1000 1048 1134 1157 1237 1272 1277 1337 1354 1360 1407 1426 1435 1440 1445 1448 2812 2892 2911 2924 2926 2938 2974 2987 2995 2999", "poses_and_their_eV_above_it_on_the_structures_mesh": [["no bond to the slab", 0.0], ["no bond to the slab", 0.02]], "structure_Å": "C1 0.00 0.00 3.12; H2 0.85 0.10 3.81; H3 0.42 0.04 2.09; H4 -0.65 0.88 3.24; C5 -0.75 -1.31 3.35; H6 -1.15 -1.33 4.38; H7 -1.63 -1.36 2.68; C8 0.11 -2.54 3.12; H9 0.48 -2.52 2.07; H10 1.03 -2.48 3.74; C11 -0.61 -3.86 3.39; H12 -1.52 -3.94 2.77; H13 0.03 -4.73 3.17; H14 -0.92 -3.93 4.44"}, "run_times": ["a search for a fragment's poses with the learned potential PET-MAD (104 atoms): 538 s on 16 vCPUs (AMD EPYC).", "relaxations with a learned potential, and not DFT (104 atoms): 35 s on one shared H100.", "rev-vdW-DF2 relaxation of a slab, 6 runs (90 to 104 atoms): 40 to 343 s each on 16 vCPUs (AMD EPYC).", "rev-vdW-DF2 single point on a slab, with a search for lower electronic states, 3 runs (90 to 104 atoms): 27 to 416 s each on 16 vCPUs (AMD EPYC).", "r²SCAN+rVV10 single point on a slab, with a search for lower electronic states, 2 runs (90 to 104 atoms): 126 to 134 s each on 16 vCPUs (AMD EPYC).", "optB88-vdW single point on a slab, with a search for lower electronic states, 2 runs (90 to 104 atoms): 44 to 67 s each on 16 vCPUs (AMD EPYC).", "RPBE single point on a slab, with a search for lower electronic states, 2 runs (90 to 104 atoms): 29 to 41 s each on 16 vCPUs (AMD EPYC).", "rev-vdW-DF2 force constants of an adsorbate by finite differences in the DFT code, 3 runs (104 atoms): 442 to 623 s each on 16 vCPUs (AMD EPYC)."]}